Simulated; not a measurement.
{"step": "Al(CH3CH(CH2)CH3)3* → Al(CH3CH(CH2)CH3)2* + CH3CH(CH2)CH3*", "covered_by": "Me-amd*, 4 in the cell, or 2.4 a nm²", "abbreviations": {"CH3CH(CH2)CH3": "isobutyl, C4H9", "Me-amd": "N,N'-dimethylacetamidinate, C4H9N2"}, "face": "NiAl(110)", "about": "Part of a network of reactions for the thermal atomic layer deposition of NiAl on itself. The slab was cut from the crystal at rev-vdW-DF2's lattice (a = 2.881 Å), and is 6.2 Å thick, with its lowest 50% of atoms held and Al and Ni outermost. In rev-vdW-DF2 it had the lowest surface energy of 8 endings of 5 low-index faces that aren't polar, each in its smallest cell, at chemical potentials midway between those of the film's equilibria with its two neighbouring solids. In rev-vdW-DF2's tests of this slab with Cl, CO and an adatom, a finer k-mesh than the energies' moved an energy of adsorption by up to 0.02 eV (1.2%), a wider cell (where the site was the same) by 0.01 eV (1.1%), and more held layers by 0.04 eV (2.9%), where the percentages are of those energies' mean size.", "method": "Plane-wave PAW DFT in our DFT code. rev-vdW-DF2 made the structures and vibrations, from starts that learned potentials proposed, and r²SCAN+rVV10, optB88-vdW and RPBE are single points on those structures. optB88-vdW is close kin to rev-vdW-DF2, so their agreement shows little. RPBE has no dispersion, so it binds large fragments too weakly, to the slab and to each other. A star marks what is adsorbed. Energies are electronic, with no zero-point energy unless they say so. PET-MAD ran with D3 dispersion. The slab is Al56Ni56, with its lowest 56 atoms held, in a cell of 1.64 nm² by 25 Å, with a dipole correction. Its k-mesh is 2×2 shifted for structures and 3×3 for energies, which are extrapolated from a Gaussian smearing of 0.2 eV. Each energy had a search for lower electronic states. rev-vdW-DF2's also tested for a magnet, and the other methods have spin only where it found one. In a bond or a structure the slab's atoms are marked (s) and the layer's (l), and z is from the slab's highest atom under the layer alone. Atoms count as bonded within 1.22 times the sum of their covalent radii plus 0.1 Å, and hollows of different stacking aren't told apart. Wavenumbers are with the slab held still, so by the reduced mass the stretch of a bond to one of its atoms is too low, by up to about half where that atom is much the lighter. The layer is held still too, so the stretch of a heavy atom's bond to one of its light atoms can be several times too low. The layer's copies are spectators, and whatever the equation names is added to them. Every structure has that same count, which stay whole on the slab but are arranged anew, and its energy is taken against the layer alone, as its own search arranged it, which needn't be the lowest way. What is added can squeeze the spectators into the rest of a small cell, which can cost more than on a wide face at this coverage. Only a metal atom that is added, bare or in a complex, may bond to spectators, and not if one of its ligands is their like. Any other bond to one counts as another species, and so as another step. Whether such a layer would form, or last at a process's temperature, isn't tested here. Each reactant and product is at its lowest found, in a cell of its own with the whole layer. But Al(CH3CH(CH2)CH3)3* was sought by landing the free molecule, so a lower form may lie behind a barrier. A path may pass through such a form, and the values still count from the given one.", "the_layer_alone_in_rev-vdW-DF2": {"copies_by_their_bonds": {"N to 1 Al (×2)": 4}}, "search": "The learned potential PET-MAD began 18 scans and 40 guesses with the bonds half made, tried tops in 64 further arrangements of the spectators, and refined the lowest. DFT tried 2 of its lowest paths, and a lower one may exist. Moves between sites, of the spectators too, are taken to be faster than the step.", "known_errors": ["Against 15 barriers of small molecules on Ru, Rh, Ir and NiAl, derived from measurements (three are those of functionals that match molecular beams, one of them RPBE), the mean absolute error was 0.41 eV (46% of the mean size) in rev-vdW-DF2, 0.50 (55%) in r²SCAN+rVV10, 0.35 (39%) in optB88-vdW and 0.16 (18%) in RPBE. On average rev-vdW-DF2 put the 7 from the gas 0.56 eV (77%) too low, the 5 splittings on the surface 0.29 eV (31%) too low and the 3 recombinations 0.28 eV (22%) too high. In rev-vdW-DF2, 29 differences between them of over 0.2 eV (0.87 on average) were 58% off, and 86% had the right sign. So rev-vdW-DF2 missed our pass mark (0.2 eV and 25%, with differences under 50% off and 85% right in sign). RPBE met it. Trends between faces are barely tested. No measured case had a halogen, a precursor or a large ligand, or was on Mo or a silicide.", "In all 26 whole reactions that were checked against tabulated enthalpies (of metal halides, carbonyls and RuO₄), all four methods put the way from the gaseous precursor to the film too far uphill, by a mean 1.6 to 1.9 eV a molecule (47% to 57% of the mean size). Their spread doesn't show this error, and how it's shared among the steps is unknown.", "That check is of clean faces. Among spectators only two values were checked, water's binding among O on Ru and CO's barrier to burning among O on Rh (with 0.44 of a layer, against the measured 0.5), and the mean absolute error was 0.18 eV (20% of the mean size) in rev-vdW-DF2, 0.33 (37%) in r²SCAN+rVV10, 0.18 (21%) in optB88-vdW and 0.27 (30%) in RPBE. These are too few for a pass.", "A lower arrangement may exist. A fragment that is no step's reactant has seldom had such a start.", "Of 161 random states and tops on covered faces, a search twice as long from another seed found one lower by over 0.1 eV for 29 (18%), by 1.12 eV at most, and only a higher one for 25. It found one for 1 of the 2 that had none.", "In 14 random cases with no spin in the narrower cells, VASP's r²SCAN+rVV10 gave the saddles' heights over their two ends within 0.008 eV of this program's on average (1.0% of their mean size), and 0.04 eV at worst."], "outcome": "The top is a saddle that was converged on DFT's forces, with a negative curvature along its mode. DFT relaxations from its two sides gave the structures before and after it. Those could stop at 0.05 eV/Å, so either may be a shelf and no true minimum.", "top_above_the_reactants_eV": {"covered": {"rev-vdW-DF2": 0.76, "r²SCAN+rVV10": 0.32, "optB88-vdW": 0.88, "RPBE": 3.78, "range": "3.46 eV, 241% of their mean size (0.56 eV without RPBE)"}, "clean": {"rev-vdW-DF2": 0.08, "r²SCAN+rVV10": 0.05, "optB88-vdW": 0.13, "RPBE": 0.24}}, "top_above_the_free_molecule_eV": {"covered": {"rev-vdW-DF2": 0.0, "r²SCAN+rVV10": -0.45, "optB88-vdW": -0.23, "RPBE": 4.44, "range": "4.89 eV, 382% of their mean size (0.45 eV without RPBE)", "signs": "differ, but only by RPBE's"}, "clean": {"rev-vdW-DF2": -1.17, "r²SCAN+rVV10": -1.33, "optB88-vdW": -1.23, "RPBE": 0.86}}, "rise_of_the_top_from_the_clean_face_eV": {"rev-vdW-DF2": 1.17, "r²SCAN+rVV10": 0.88, "optB88-vdW": 1.0, "RPBE": 3.58, "range": "2.70 eV, 163% of their mean size (0.29 eV without RPBE)", "signs": "agree"}, "rates": {"about": "By transition-state theory, at kT/h over the highest in free energy of the top and the two sides, with no tunnelling, diffusion or count of equivalent paths. Where two fragments meet, a constant is per site, and is to be multiplied by both coverages. The adsorbate's atoms vibrate harmonically on a rigid slab, with imaginary modes and those under 50 cm⁻¹ raised to that, which understates the entropy of what is loosely bound. They leave out the layer's own vibrations and the entropy of its arrangements. The products apart have no energy here, so no rise to them is counted.", "°C": [200, 300, 400], "forward": {"rev-vdW-DF2_zero_point_change_to_the_top_eV": 0.05, "rev-vdW-DF2_prefactor_over_the_top_at_300_°C_per_s": "3.4e+09", "log10_rate_constant_per_s": {"rev-vdW-DF2": [0.9, 2.4, 3.4], "r²SCAN+rVV10": [5.7, 6.3, 6.8], "optB88-vdW": [-0.4, 1.3, 2.5], "RPBE": [-31.2, -24.1, -19.1], "range": [36.9, 30.4, 25.9], "range_without_RPBE": [6.1, 5.0, 4.3]}}, "from_the_gas": {"about": "Of an ideal gas that is trapped at every collision, and then either leaves or takes this step, on 15 sites a nm². It assumes a free way to where the path begins, which may be a ready hole in the layer, so the real chance may be orders of magnitude lower.", "collisions_per_site_and_s_at_10_Pa": [5700.0, 5200.0, 4800.0], "log10_chance_per_collision_if_the_way_in_is_free": {"rev-vdW-DF2": [-10.1, -9.8, -9.6], "r²SCAN+rVV10": [-5.2, -5.8, -6.2], "optB88-vdW": [-7.5, -7.7, -7.8], "RPBE": [-57.3, -48.8, -42.8], "range": [52.1, 43.0, 36.6], "range_without_RPBE": [4.9, 4.0, 3.4]}}}, "in_rev-vdW-DF2": {"apart": {"Al(CH3CH(CH2)CH3)3*": "it lies clear of the slab"}, "along_the_path": {"before": {"eV_against_the_top_on_the_structures_mesh": -0.27, "parting_Al1–C15_Å": 2.03, "bonded": "no bond to the slab"}, "top": {"eV_against_the_top_on_the_structures_mesh": 0.0, "parting_Al1–C15_Å": 2.57, "bonded": "Al to 1 Al and 1 Ni; C to 1 Al"}, "after": {"eV_against_the_top_on_the_structures_mesh": -0.36, "parting_Al1–C15_Å": 3.04, "bonded": "Al to 1 Al and 1 Ni; C to 1 Al"}}, "at_the_top": {"bonds_to_the_slab_Å": {"Al1–Ni(s)": [2.43], "Al1–Al(s)": [2.96], "C15–Al(s)": [2.14]}, "own_bonds_Å": {"Al1–C2": 2.01, "C2–C5": 1.54, "C5–C7": 1.53, "C5–C11": 1.53, "C15–C18": 1.55, "C18–C20": 1.53, "C18–C24": 1.53, "Al1–C28": 2.05, "C28–C31": 1.56, "C31–C33": 1.53, "C31–C37": 1.53}, "bader_charge_e": -0.28, "bader_charges_e": {"Al1": 2.04, "C2": -0.63, "C5": 0.08, "C7": 0.02, "C11": 0.01, "C15": -0.69, "C18": 0.08, "C20": 0.02, "C24": 0.02, "C28": -0.62, "C31": 0.08, "C33": 0.02, "C37": 0.03}, "work_function_eV": {"the_layer_alone": 2.75, "with_it": 3.09}, "wavenumbers_cm-1": "34i 68 70 76 87 93 107 115 124 129 143 148 165 175 179 185 195 233 241 256 266 286 295 318 327 339 345 352 383 405 406 426 445 496 515 528 580 606 666 781 804 811 893 894 897 918 927 934 935 944 947 993 1001 1017 1021 1043 1066 1134 1142 1145 1157 1164 1183 1189 1194 1196 1287 1293 1297 1311 1312 1315 1334 1337 1344 1354 1358 1362 1371 1379 1390 1423 1431 1434 1437 1438 1439 1445 1445 1452 1454 1461 1465 2814 2847 2863 2875 2894 2910 2917 2918 2924 2927 2930 2932 2933 2934 2939 2965 2973 2980 2984 2988 2997 3005 3006 3029 3042 3047 3079", "to_the_nearest_spectators_Å": ["H29–H(l) 1.93", "H35–H(l) 1.95", "H14–H(l) 2.06"], "structure_Å": "Al1 0.00 0.00 2.10; C2 -0.71 -1.50 3.24; H3 -0.22 -2.45 2.97; H4 -0.34 -1.24 4.25; C5 -2.23 -1.74 3.34; H6 -2.54 -2.30 2.43; C7 -2.56 -2.58 4.58; H8 -2.29 -2.02 5.50; H9 -3.64 -2.80 4.65; H10 -2.01 -3.53 4.60; C11 -3.04 -0.45 3.35; H12 -2.76 0.19 4.19; H13 -2.89 0.11 2.41; H14 -4.12 -0.65 3.44; C15 2.49 -0.47 2.51; H16 3.24 0.27 2.19; H17 1.85 0.17 3.16; C18 3.26 -1.43 3.46; H19 3.69 -2.25 2.85; C20 4.42 -0.66 4.10; H21 5.12 -0.32 3.32; H22 4.04 0.22 4.64; H23 4.98 -1.28 4.82; C24 2.41 -2.03 4.59; H25 2.99 -2.79 5.14; H26 2.13 -1.25 5.31; H27 1.49 -2.50 4.23; C28 -0.19 1.81 3.05; H29 -1.23 2.08 2.77; H30 0.41 2.51 2.44; C31 0.00 2.19 4.55; H32 0.00 3.30 4.60; C33 1.31 1.72 5.19; H34 1.41 2.15 6.20; H35 2.20 2.00 4.62; H36 1.31 0.63 5.30; C37 -1.15 1.72 5.46; H38 -1.15 0.63 5.54; H39 -1.02 2.13 6.47; H40 -2.13 2.04 5.09; Al(s) 2.30 -0.79 0.40; Ni(s) 0.02 0.12 -0.34; H(l) -3.15 2.24 2.71; H(l) 2.32 2.97 2.93; H(l) -5.61 -2.05 3.16"}}, "notes": ["Al(CH3CH(CH2)CH3)3* is bound differently on the clean face (Al to 2 Al and 2 Ni; C to 1 Al), so the two faces' values are of unlike states.", "In RPBE the reactant lies above the free molecule at this structure, so barriers and rates from that state mean little there."], "doubts": ["The barrier to getting through the layer from the gas has no estimate here, and may be what limits this step.", "Some of these results are doubtful; see the notes after them."], "notes_on_the_results": {"doubts": ["On PET-MAD 7 of 56 starts of Al(CH3CH(CH2)CH3)3* broke up, so it may split where it reaches the slab, as most of those starts put it in a ready hole in the layer. Its state is only the lowest that stayed whole.", "In rev-vdW-DF2 3 of 5 starts of Al(CH3CH(CH2)CH3)3* on the clean face didn't stay as they were. The lowest of those became Al(CH3CH(CH2)CH3)2* + CH3CH(CH2)CH3*, 0.05 eV below the given state, which may be short-lived."]}, "run_times": ["a search for a fragment's layers with the learned potential PET-MAD (232 atoms): 5,653 s on 16 vCPUs (AMD EPYC).", "anneals by molecular dynamics, and relaxations with a learned potential, and not DFT (172 atoms): 41 s on one shared H100.", "relaxations with a learned potential, and not DFT (172 atoms): 1 s on one shared H100.", "rev-vdW-DF2 relaxation of a slab in our DFT code, 5 runs (172 atoms): 333 to 563 s each on 16 vCPUs (AMD EPYC).", "rev-vdW-DF2 single point on a slab in our DFT code, with a search for lower electronic states, 2 runs (172 atoms): 48 to 621 s each on 16 vCPUs (AMD EPYC).", "a search for a fragment's poses with the learned potential PET-MAD (152 atoms): 2,747 s on 16 vCPUs (AMD EPYC).", "a search for a step's saddles with the learned potential PET-MAD, 2 runs (152 to 212 atoms): 1,728 to 7,160 s each on 16 vCPUs (AMD EPYC, Intel Xeon).", "a search for a fragment's poses among spectators with the learned potential PET-MAD (212 atoms): 3,404 s on 16 vCPUs (Intel Xeon).", "rev-vdW-DF2 search for a saddle and its ends in our DFT code, with the learned potential PET-MAD choosing the steps (212 atoms): 5,194 s on 16 vCPUs (Intel Xeon).", "r²SCAN+rVV10 single point on a slab in our DFT code, with a search for lower electronic states (172 atoms): 440 s on 16 vCPUs (AMD EPYC).", "optB88-vdW single point on a slab in our DFT code, with a search for lower electronic states (172 atoms): 153 s on 16 vCPUs (AMD EPYC).", "RPBE single point on a slab in our DFT code, with a search for lower electronic states (172 atoms): 103 s on 16 vCPUs (AMD EPYC).", "rev-vdW-DF2 single point on a slab in our DFT code, with a search for lower electronic states (212 atoms): 292 s on 32 vCPUs (AMD EPYC).", "r²SCAN+rVV10 single point on a slab in our DFT code, with a search for lower electronic states (212 atoms): 159 s on 32 vCPUs (AMD EPYC).", "optB88-vdW single point on a slab in our DFT code, with a search for lower electronic states (212 atoms): 89 s on 32 vCPUs (AMD EPYC).", "RPBE single point on a slab in our DFT code, with a search for lower electronic states (212 atoms): 55 s on 32 vCPUs (AMD EPYC).", "rev-vdW-DF2 force constants of an adsorbate by finite differences in our DFT code, 7 runs (212 atoms): 1,479 to 3,888 s each on 16 vCPUs (Intel Xeon)."]}